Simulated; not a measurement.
{"film": "amorphous In–Ga–Zn oxide (In:Ga:Zn = 5:1:3)", "defect": "an added O₂ molecule", "series": "O₂ molecules in amorphous In–Ga–Zn oxide (In:Ga:Zn = 5:1:3), from site to site", "method": "Plane-wave PAW DFT in our DFT code, at the one k-point (¼, ¼, ¼) and at the film's own fixed lattice. r²SCAN found the structures, with the middle of a smooth cutoff at 330 eV in the searches and then at 540 eV. HSE06, DD-PBE0 and HISS are single points at those structures, at 510 eV. DD-PBE0 has 1/ε∞ = 0.255 of exact exchange, by the film's calculated ε∞, and HISS is a double range-separated hybrid. An even number of electrons was relaxed without spin, and then tested for a lower magnetic state in r²SCAN, but not in the hybrids. \"HSE06, relaxed\" is no single point, but has each structure converged again in HSE06. At each charge DFT relaxed starting structures about the site. Where a first round of those gave a form of the wanted sort, with an even number of electrons, a learned potential proposed more. The lowest form of that sort was taken, which needn't be the lowest in the cell. Where hops were searched, it then settled, step by step, into any lower minimum that it reaches with its charge kept, either over less than 0.2 eV or, if that minimum is no hop away, by a way no higher than its lowest hop. The film wasn't annealed about it. The two added O stay bonded: as a molecule at 0, a superoxide at −1 and a peroxide at −2. Unlike other even forms, the molecule was relaxed with spin, as a triplet, and has to keep at least 1.4 of its spin of 2 on its own atoms. Two separate added O may lie lower, and so may the charge −4, as two oxide ions. The first starts lay within about 3.5 Å of the chosen O, and were followed wherever they relaxed to. No dispersion correction was added, which would lower a molecule's energy in the film. Its turning and rattling are treated as harmonic vibrations, which is crude in a wide void. A hop moves the defect by over 1.5 Å, or changes which anions are bonded to each other. It keeps its charge all the way, and in r²SCAN has a barrier back of at least 0.15 eV. Ways on which the charge leaves for a band weren't aimed at, and don't count. A hop may only cross the void that it's in, and leaving that can take several times as much, so the lowest doesn't show how mobile it is. It starts beside its cell's widest void, so the barriers to leaving that are probably higher than those between narrower places. Only the triplet's moves to other voids were aimed at, and at most sites only to those in which the molecule has at least 1.6 of its spin. That shuts out narrow voids, and any where it shares its spin with the film's O. A way counts if it keeps 1.4 at every minimum, though it may have less at a saddle. Splitting, or bonding to the film's O as a singlet, may be easier. A hop's barrier is r²SCAN's highest saddle over the start, with no zero-point energy or correction for images. Where it has several, those within 0.1 eV of that one were tested too, and some lower ones, as where its prefactor is large. Its rate adds the waiting time over any of them that lengthens the wait by a quarter or more in some method. An untested one may still be the slowest. A rate is along that one way, and counts no time in any minimum but the start. A hop's end may fall further. A single hop may be undone, so these aren't the activation energies of diffusion. Climbing-image nudged elastic bands (NEBs) ran towards the likeliest neighbouring minima. A saddle was sought at each hump, and any that converged was relaxed down both sides, until saddles, or NEBs with no hump, joined the two ends, or a few rounds had run. The lowest hops found are given, with each sort of end in turn. Rates are from harmonic transition-state theory with quantum modes and no thermal expansion, times Skodje and Truhlar's tunnelling factor for a parabolic barrier. A prefactor is one saddle's rate divided by exp(−barrier/kT), so it includes the zero-point energy, which the barrier leaves out. Every method's rate has r²SCAN's prefactor, in which any other mode within 15 cm⁻¹ of zero counts as 15. The modes are the whole cell's, at the lower cutoff. Structures and charges are r²SCAN's. A way that was still unjoined after a few rounds of NEBs was dropped, unless those put it under every joined hop, in which case more were run. In, Ga and Zn count as bonded to O, F or N within 2.65, 2.35 and 2.5 Å, and to Cl within 0.35 more. Two anions are bonded within 2.1 Å, or 2.3 with Cl. A metal's count of O leaves out an added O₂. Its bond to O is broken or made if it passes that length by 0.15 Å on both sides.", "film's_making": "The film is modelled by 6 cubic, periodic and stoichiometric cells of 168 atoms, with no surface and no hydrogen of their own. A learned potential cooled each from a melt, at 10 K/ps from 1,900 to 700 K, at no pressure. 2 more of this film's cells were dropped for beginning to crystallise. r²SCAN relaxed the cells to zero pressure, though a cube keeps a shear stress of about 1 GPa, and aged them: it put a vacancy (neutral, and +2) or a proton at each O, or a hydride beside each metal atom, relaxed, undid that and relaxed again, and kept any form that was over 0.04 eV lower with no O–O or metal–metal bond. A wider search can still find lower ones. A sputtered or ALD film isn't made so, and its structure may differ.", "known_errors": "At 14 sites of seven such defects in two compositions, r²SCAN's search was repeated with about twice the starts and paths. Two, of F and Cl in an O's place, found lower starts and hadn't ended. Of the others' 14 lowest barriers, eight stayed within 0.05 eV, and six fell, by 3 to 23%, so a lower hop is often missed. Converged again in cells four times as large, in r²SCAN at the lower cutoff, 13 barriers moved by 0.06 eV (root mean square; 4% of their mean), and one of them by about 20%. Another, which moves 26 atoms, didn't converge there. At the same structures, 94 r²SCAN barriers, none of them O₂'s, differed in VASP by 0.05 eV (root mean square; 4% of their mean), and the oxide ion's by 9%. Against the RPA at the same structures, 131 barriers of F, Cl, N₂ and the oxide ion differed by 8% in r²SCAN, 4% in HSE06, 5% in DD-PBE0 and 14% in HISS (root mean squares, over their mean of 1.3 eV). These defects' prefactors weren't tested, and nor was the harmonic approximation.", "lab_check": "We know of no measured barrier or rate that is surely this defect's, so these values are unchecked.", "cell": {"atoms": "In40 Ga8 Zn24 O96", "side_Å": 12.89, "film's_density_g/cm³": 6.31}, "site": "cell 6, site 152, an O that was chosen beside its cell's widest void", "charges": [{"charge": "0", "start": {"it_is": "a triplet O₂ molecule", "bonds": ["O–O at 1.247 Å"], "its_anions": [{"atom": "O", "its_metals_(and_how_many_O_each_has)": "Zn at 2.18 Å (5 O), Zn at 2.28 Å (4 O)", "Bader_charge_e": -0.23, "spin": 0.72}, {"atom": "O", "its_metals_(and_how_many_O_each_has)": "In at 2.60 Å (5 O)", "Bader_charge_e": -0.15, "spin": 0.76}]}, "other_charges'_lowest_forms,_with_electrons_at_the_conduction_edge": {"−1": {"away_Å": 0.0, "over_this_start,_with_that_move_but_no_barrier_eV": {"r²SCAN": -0.66, "HSE06": -1.14, "DD-PBE0": -1.49, "HISS": -1.75, "HSE06, relaxed": -1.08}}, "−2": {"away_Å": 0.2, "over_this_start,_with_that_move_but_no_barrier_eV": {"r²SCAN": -0.73, "HSE06": -1.35, "DD-PBE0": -2.01, "HISS": -2.33, "HSE06, relaxed": -1.39}}}, "search": "12 relaxations at neighbouring places, 5 NEBs and 7 saddles, some of which may be the same", "hops": "None with a converged saddle, and its charge and spin kept all the way, was found within about 3.5 eV, which doesn't show that there is none.", "notes": ["In r²SCAN, HSE06, DD-PBE0, HISS and relaxed HSE06, another charge's lowest form lies under this one, so it may sooner change its charge in a film that has free electrons. Doing so in place may take more."]}], "note_on_the_runs": "A run of rough relaxations has up to four, with the time of all and the steps of the longest.", "run_times": ["rough r²SCAN relaxations of a search, in our DFT code, 3 runs (170 atoms): 1,019 to 1,853 s each on 8 vCPUs (AMD EPYC, Intel Xeon).", "rough r²SCAN bands, with their saddles and descents, in our DFT code, 5 runs (170 atoms): 578 to 7,639 s each on 8 vCPUs (AMD EPYC, Intel Xeon)."]}